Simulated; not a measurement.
{"formula": "YMg5Rh2", "space_group": "Immm", "property": "optical response and colour of a metal", "method": {"name": "r²SCAN", "program": "dft", "known_error": "In our tests on 21 metals, its reflectance near 633 nm missed the measured one by 4 percentage points in the median, but by 19 to 28 in copper, TiN and AuAl₂, and in an earlier test by 38 in VN."}, "notes": ["The spectrum is that of independent particles, without local fields or spin–orbit coupling. The free electrons' damping isn't calculated, but taken as 0.1 eV. The transitions between bands are smeared by 0.1 eV, and their lifetimes, which would smooth peaks and dips, are left out.", "A reflectance is a flat surface's at normal incidence, and the colour is that of its mirror reflection in daylight. They and ε are means over polarisations. The film is free-standing and has that mean ε, and the sunlight is AM1.5G. The sphere is far smaller than the wavelength, and a value for a range is a mean over photon energy. The dip is the lowest clear local minimum from 390 to 750 nm, and its place is only rough.", "The lowest plasmon is taken as the first energy at which ε₁ rises through zero with an ε₂ under 2, or under 5 if that zero is sharp. The strongest peak of energy loss can lie far higher. Over 8 eV ε₁ often grazes zero, so the plasmon can be many eV wide, and another zero could have counted. Its energy hasn't been tested against measurement."], "values": {"unscreened_plasma_energy_of_free_electrons_eV": 4.67, "least_unscreened_plasma_energy_over_polarisations_eV": 4.5, "polarisation_of_plasmon_and_onset": "none, as they are those of the mean ε", "lowest_plasmon_eV": 11.14, "interband_onset_eV": null, "reflectance_percent": {"450 nm": 52, "550 nm": 64, "633 nm": 69, "650 nm": 70}, "permittivity_at_633_nm": {"ε1": -11, "ε2": 12}, "dip_in_reflectance": {"wavelength_nm": 440, "reflectance_percent": 52}, "interband_ε2": {"0.5 eV": 67, "0.75 eV": 61, "1 eV": 47, "1.25 eV": 32, "1.5 eV": 23, "2 eV": 12, "3 eV": 11, "5 eV": 3.7}, "plasmonic_quality_−ε1/ε2_at_633_nm": 0.92, "colour_CIELAB": {"L*": 84, "a*": 0, "b*": 9, "C*": 9}, "sunlight_absorbed_by_an_opaque_piece_percent": 30, "daylight_through_a_10_nm_film_percent": 34, "width_of_hyperbolic_range_eV": 0.0, "absorption_of_a_small_sphere_in_water_um2_per_um3": {"400 to 700 nm": 22, "700 to 1350 nm": 3.5}, "mean_interband_ε2_from_800_to_2500_nm": 46}, "structure": {"cell": {"a": 4.173, "b": 8.228, "c": 9.493}, "sites": [["Y", "2a", 0, 0, 0], ["Mg", "2d", 0.5, 0, 0.5], ["Mg", "8l", 0, 0.1814, 0.332], ["Rh", "4j", 0.5, 0, 0.2228]], "relaxed_in": "r²SCAN", "starting_structure": "a calculated one from the Alexandria database"}, "ground_state": {"method": "r²SCAN", "program": "dft", "energy_above_hull_meV_per_atom": 68, "magnetic_order": "none"}, "notes_on_the_results": {"notes": ["The free electrons' plasma energy is 4.67 eV (4.9 along a, 4.5 along b and 4.7 along c). With the transitions between bands, the lowest plasmon lies at 11.14 eV, where the mean ε₁ rises through zero and ε₂, with the free electrons' part, is 0.97.", "The mean ε₂ of the transitions between bands is already over 1 at 0.3 eV, the lowest energy that is looked at, so no onset is given. A clear window, in which it stays under 1 just above the plasmon, is looked for only where the plasmon lies under 5 eV.", "At 633 nm, by axis, ε is −13 + 17i along a, −7.0 + 9.9i along b and −14 + 9.8i along c. Depending on the polarisation, it reflects 69% along a, 61% along b and 75% along c, a contrast of 15 points by the unrounded values.", "The absorption of a small sphere of it in water has no strong, clear peak between 0.5 and 5 eV, but rises to 129 μm² per μm³ by 5 eV. The sphere's plasmon needs ε₁ near −3.5 and a small ε₂."]}, "run_times": {"this_property": ["r²SCAN single point with independent-particle optics (8 atoms, 432 k-points, 216-point k-mesh for the optics, 113 bands, k·p interpolation between the k-points): 50 s on 4 vCPUs (AMD EPYC)."]}}